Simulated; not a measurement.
{"formula": "InP", "space_group": "F-43m", "property": "an insulator's onset of absorption, refractive index and limiting solar efficiency", "method": {"name": "an absorption spectrum, starting from the crystal as relaxed in r²SCAN+rVV10", "program": "dft", "settings": {"gap": "G0W0", "wavelength": 589, "thickness": 500}, "run_in": "r²SCAN+rVV10", "by_quantity": ["optical gap: r²SCAN+rVV10 with independent particles and G₀W₀'s gap, where absorption reaches 1 per μm", "band gap: G₀W₀ from r²SCAN", "birefringence: r²SCAN+rVV10 with independent particles and G₀W₀'s gap, at long wavelengths; in size", "electronic permittivity: r²SCAN+rVV10 with independent particles and G₀W₀'s gap", "refractive index: r²SCAN+rVV10 with independent particles and G₀W₀'s gap, at long wavelengths"], "in_general": "Direct transitions are summed as independent particles, usually on r²SCAN's bands, and all are moved by one shift, to the chosen method's least direct gap. Excitons, local fields, phonons and spin–orbit coupling are left out. Abbe numbers are typically a quarter too high, and absorption near the edge is often only half the measured. The DFT code gives the shifted dielectric function and the gap's transitions, from few k-points, since it interpolates by k·p theory. Our own scripts work out the absorption, indices, Kane energy and a film's limiting efficiency under NREL's ASTM G173 spectrum.", "caveats": ["A shift to G₀W₀'s gap, with no excitons to draw the absorption back down, tends to make the index and its dispersion too low, most where the gap is wide."]}, "notes": ["A shift to G₀W₀'s gap, with no excitons to draw the absorption back down, tends to make the index and its dispersion too low, most where the gap is wide. Our tests of the index and the Abbe number were with HSE06's gap."], "structure": {"cell": {"a": 5.886}, "sites": [["In", "4a", 0, 0, 0], ["P", "4c", 0.25, 0.25, 0.25]], "relaxed_in": "r²SCAN+rVV10", "starting_structure": "a measured one from the Crystallography Open Database"}, "values": {"photon_energy_at_which_absorption_reaches_1_per_μm_in_eV": 1.49, "height_of_the_onset_of_absorption_above_the_band_gap_in_eV": 0.04, "Kane_energy_of_the_transition_across_the_least_direct_gap_in_eV": 13.37, "spread_of_the_onset_of_absorption_between_polarisations_in_eV": 0, "absorption_coefficient_at_589_nm_in_per_μm": 4.63, "limiting_solar_efficiency_of_a_film_500_nm_thick_in_%": 30.4, "refractive_index_at_589_nm": 3.39, "refractive_index_at_589_nm_if_that_lies_below_the_direct_gap": null, "long-wave_refractive_index_by_independent_particles": 3.01, "electronic_permittivity_by_independent_particles": 9.08, "birefringence_at_589_nm": 0, "birefringence_at_589_nm_if_that_lies_below_the_direct_gap": null, "long-wave_birefringence_by_independent_particles": 0, "Abbe_number": null, "band_gap_by_G₀W₀_to_which_the_spectrum_is_moved_in_eV": 1.45}, "notes_on_the_results": {"notes": ["Optical spectrum by independent particles, in the DFT code with r²SCAN+rVV10, without excitons, local fields, phonons or spin–orbit coupling. Every transition is moved up by 0.39 eV, which makes the least direct gap the same as in G₀W₀ from r²SCAN, 1.45 eV. That is also its band gap.", "The transition across r²SCAN+rVV10's least direct gap, at Γ, is allowed: its Kane energy 2|p|²/m is 13.37 eV, as a mean over polarisations. That is summed over the 3 transitions within about 0.03 eV of the lowest.", "Averaged over polarisations, absorption reaches 1 per μm (10⁴ cm⁻¹) at 1.49 eV, which is 0.04 eV above the band gap of 1.45 eV, and 10 per μm at 2.73 eV. At 589 nm (2.10 eV) it is 4.6 per μm.", "Up to 8 eV, the mean ε₂ has peaks of 11 at 3.3 eV, 29 at 5.0 eV and 12 at 6.3 eV.", "With the ions held, the mean permittivity is 9.08 in the static limit, for a long-wave index of 3.01. At 589 nm the refractive index is 3.39. That photon's energy lies above the direct gap, so the index there is the real part of a complex one, and can change fast with the wavelength. The index rises by 0.2346 from 656 to 486 nm, for an Abbe number of 10.2, which doesn't count, since the crystal absorbs at or near those wavelengths.", "Sunlight (AM1.5G) offers 31.0 mA/cm² above the band gap of 1.45 eV, of which a film 500 nm thick on a mirror, with no reflection at its front, absorbs 28.7. With only the radiative loss of a perfect absorber with that gap, the film's efficiency would be 30.4%."]}, "run_times": {"this_calculation": ["G₀W₀@r²SCAN quasiparticle energies with their ground state, 6 runs (2 atoms): from 2 s (2×2×2 k-mesh, 125 bands, 100 eV screening cutoff) to 2.4 min (2×2×2 k-mesh, 1,714 bands, 600 eV screening cutoff) on 4 vCPUs (Intel Xeon), summing to 4.8 min.", "r²SCAN+rVV10 single point with band energies (2 atoms, 6×6×6 k-mesh, bands at 28 k-points): 3 s on 4 vCPUs (Intel Xeon).", "r²SCAN+rVV10 single point with independent-particle optics, 2 runs (2 atoms, 7×7×7 k-mesh): 3 s (1 k-point for the optics, 4 empty bands) and 5 s (11 empty bands) on 4 vCPUs (Intel Xeon).", "Together these used 20 vCPU-minutes."]}}